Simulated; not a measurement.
{"formula": "ZnZr2F11", "space_group": "C2/c", "property": "a calculation that gave no result", "of": {"calculation": "a fit to the energies of spin orders", "settings": {"transition": "Curie"}}, "method": {"name": "a fit to the energies of spin orders, for the crystal as relaxed in r²SCAN", "program": "The DFT code for the ground state"}, "notes": ["The remaining notes are on the crystal's structure and ground state.", "Where the moments lie on non-metals, the gap in r²SCAN can be far narrower than a hybrid functional's.", "r²SCAN can choose the wrong magnetic order, or give one to a crystal that really has none."], "caution": "Some of these results are doubtful; see the notes after them.", "structure": {"cell": {"a": 12.996, "b": 8.097, "c": 9.438, "beta": 130.07}, "sites": [["Zn", "4e", 0, 0.1254, 0.25], ["Zr", "8f", 0.2421, 0.3551, 0.2123], ["F", "4c", 0.25, 0.25, 0], ["F", "8f", 0.0812, 0.0596, 0.7024], ["F", "8f", 0.0801, 0.2868, 0.1834], ["F", "8f", 0.1041, 0.4208, 0.9441], ["F", "8f", 0.1694, 0.1215, 0.5165], ["F", "8f", 0.2063, 0.3907, 0.7223]], "relaxed_in": "r²SCAN", "starting_structure": "a calculated one from the Alexandria database"}, "ground_state": {"method": "r²SCAN", "program": "dft", "energy_above_hull_meV_per_atom": 80, "magnetic_order": "ferromagnetic", "kind_of_order_is_decided_in_this_method": false}, "notes_on_the_results": {"notes": ["Those differ slightly, which adds to the error of any difference between the runs, and can by itself fail a check.", "The calculation in r²SCAN gave no ordering temperature. The couplings were to be fitted to the energies of collinear orders. 12 runs were made, in cells of up to 56 atoms, of which 7 are left out, for moments that changed their sizes or directions. The k-meshes have 24 to 45 points. That leaves too few to fix the couplings, so there are no values. Spins that turn over or change size with their order don't follow a Heisenberg model.", "The remaining notes are on the crystal's structure and ground state.", "The magnetic order is undecided, since the lowest states are too close to rank with confidence."]}, "run_times": {"this_calculation": ["r²SCAN single point, 5 runs (spin-polarised): from 14 s (28 atoms, 45 k-points) to 52 s (56 atoms, 24 k-points) on 16 vCPUs (Intel Xeon), summing to 2.8 min.", "r²SCAN single point, 7 runs (spin-polarised): from 39 s (28 atoms, 45 k-points) to 1.9 min (56 atoms, 24 k-points) on 16 vCPUs (Intel Xeon), summing to 8.3 min.", "Together these used 3.0 vCPU-hours."]}}